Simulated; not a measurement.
{"material": "amorphous Al₅₀Y₃₈Zr₁₂ oxide", "nominal_atomic_percent": {"Al": 19.53, "O": 60.94, "Y": 14.84, "Zr": 4.69}, "how_its_cells_were_made": "The learned potential PET-MAD-S 1.6 cooled 6 melts of about 99 atoms (starting temperature 3500 to 4100 K) at 77 to 90 K/ps, with its pressure corrected to DFT's, to 45% of their starting temperature, and then to 300 K in a few ps. VASP, in r²SCAN+rVV10 without spin, then relaxed each glass's atoms and volume at 0 K. Springs kept the hot anions from pairing. So fast a quench leaves more disorder than a real glass has, and the composition may really crystallise or unmix.", "cells": 6, "density": {"method": "The volume that VASP's r²SCAN+rVV10 gave after the learned potential's quench.", "known_error": "It was 4% from the measured density (root mean square) in 45 oxide glasses and dense films.", "g_per_cm3": 4.32}, "thermal_conductivity": {"method": "Calculated by the harmonic theory of Allen and Feldman, in r²SCAN+rVV10 without spin, by our plane-wave PAW DFT code. That relaxed each cell's atoms again at its volume, to 0.003 eV/Å, and found its force constants by perturbation theory, at 500 eV and Γ. They were interpolated to 4×4×4 wavevectors, with the long-ranged forces of the Born charges. A mode's diffusivity sums its couplings to the others by the heat flux, and we gave that sum's delta function a Gaussian's standard deviation of 1.2 to 1.3 meV, which is four spacings of the lower half of the modes. The modes have Bose–Einstein statistics, and the structure is frozen at every temperature. Anharmonicity, the long free paths of sound waves, any electrons' heat and a film's interfaces are left out.", "known_error": "It usually reads low, and it failed its check on films. For about 55 bulk oxide glasses at room temperature, it gave a median 0.8 of the measured value, and 0.65 to 1.1 for eight in ten. About a quarter of those were measured as diffusivities, which we multiplied by our own heat capacities. For 19 oxide and nitride films the median was 0.8 too, but that range was 0.5 to 1.6, and it predicted the changes between one laboratory's films no better than assuming none. In–Zn and In–Ga–Zn oxides read 0.45 to 0.75, and no oxide of Hf or Zr could be checked. Other temperatures are nearly unchecked, and the cold values can be much lower still, as Si₃N₄'s was at 100 K.", "numerical_tests": "In tests on three to fourteen oxide cells each, other k-points, a higher cutoff or HSE06 moved the value at 300 K by under 2%. Twice the atoms moved Al₂O₃'s by 2%, and SiO₂'s by −1 ± 8%. VASP's force constants, with our own sum, agreed within 3% in two cells.", "cautions": ["Some of these results are doubtful; see the notes after them."], "at_300_k_w_per_m_k": 1.01, "its_standard_error_over_the_cells": 0.01, "by_cell_at_300_k_w_per_m_k": {"1": 0.999, "2": 0.988, "3": 1.05, "4": 1.06, "5": 1.01, "6": 0.982}, "thermal_diffusivity_at_300_k_mm2_per_s": 0.426, "by_temperature_w_per_m_k": {"100 K": 0.47, "150 K": 0.678, "200 K": 0.829, "250 K": 0.937, "300 K": 1.01, "400 K": 1.11, "500 K": 1.17, "600 K": 1.2}, "notes_on_the_results": {"cautions": ["In cell 6, some interpolated modes away from Γ are imaginary, and are left out."]}}, "minimum_thermal_conductivity": {"method": "Cahill and Pohl's formula, for comparison, with the speeds of sound from Voigt's averages of VASP's r²SCAN+rVV10 elastic constants. For those a learned potential proposed how the ions follow a strain.", "known_error": "For about 75 oxides and nitrides, the value at 300 K was a median 1.0 times the measured one, and 0.7 to 1.6 for eight in ten. Such cells' Young's moduli average about a fifth under the measured ones, so the speeds are probably a tenth low.", "longitudinal_and_transverse_speeds_km_per_s": [6.25, 3.36], "at_300_k_w_per_m_k": 1.1, "at_high_temperature_w_per_m_k": 1.3}, "thermodynamics": {"method": "Our harmonic sums over the same r²SCAN+rVV10 modes of our DFT code, at constant volume.", "known_error": "They weren't checked against measurements. They leave out anharmonicity, expansion, the glass transition and the configurational entropy.", "heat_capacity_j_per_g_k": {"100 K": 0.201, "150 K": 0.321, "200 K": 0.419, "250 K": 0.494, "300 K": 0.55, "400 K": 0.625, "500 K": 0.669, "600 K": 0.696}, "vibrational_entropy_at_300_k_j_per_k_and_mole_of_atoms": 17.2, "zero_point_energy_mev_per_atom": 76.2}, "vibrations": {"method": "Our sums over the same harmonic r²SCAN+rVV10 modes and Allen–Feldman diffusivities of our DFT code, with the cells pooled. A participation ratio is 1 where all atoms share a mode's energy equally.", "known_error": "They weren't checked against measurements. In four cells of various glasses, VASP's wavenumbers agreed within about 5 cm⁻¹ (root mean square). So small a cell describes the lowest band poorly, and overstates a localised mode's participation ratio.", "columns": ["per cent of the modes", "their mean diffusivity in mm²/s", "per cent of the conductivity at 300 K", "their mean participation ratio at Γ", "per cent of the infrared intensity at Γ, by the Born charges of every cell"], "by_wavenumber_per_cm": {"0 to 50": [0.9, 1.344, 3.9, 0.14, 0.1], "50 to 100": [4.5, 0.713, 10.3, 0.24, 0.9], "100 to 150": [7.7, 0.554, 13.6, 0.28, 1.9], "150 to 200": [8.6, 0.506, 13.4, 0.36, 3.3], "200 to 250": [8.5, 0.455, 11.5, 0.45, 5.1], "250 to 300": [8.2, 0.423, 9.9, 0.47, 7.2], "300 to 350": [7.9, 0.386, 8.2, 0.45, 7.6], "350 to 400": [7.2, 0.363, 6.6, 0.43, 7.2], "400 to 450": [7.0, 0.337, 5.5, 0.41, 10.3], "450 to 500": [6.4, 0.326, 4.5, 0.39, 8.2], "500 to 550": [5.3, 0.317, 3.3, 0.35, 7.1], "550 to 600": [4.6, 0.301, 2.5, 0.33, 6.1], "600 to 650": [4.4, 0.262, 1.9, 0.29, 6.6], "650 to 700": [4.2, 0.224, 1.4, 0.26, 7.2], "700 to 750": [4.3, 0.226, 1.3, 0.22, 7.3], "750 to 800": [4.2, 0.249, 1.2, 0.22, 5.9], "800 to 850": [3.3, 0.238, 0.8, 0.17, 4.3], "850 to 900": [2.1, 0.199, 0.4, 0.1, 2.4], "900 to 950": [0.7, 0.097, 0.1, 0.05, 0.9], "950 to 1000": [0.2, 0.055, 0.0, 0.02, 0.4]}}, "dielectric_response": {"method": "Perturbation theory in r²SCAN+rVV10 by our DFT code, on a shifted 2×2×2 mesh, with the ions' part from the harmonic modes at Γ. One soft mode can dominate that part in a cell, so these are medians over every cell.", "known_error": "These weren't themselves checked against measurements. In 356 oxide cells both constants were a median 2% above those of a method in VASP, whose static constant erred by about 25% against measured oxides. That one was 1.6 to 1.8 times too high for five of nine films with much La or Zr, and only 0.4 to 0.6 of the four highest measured constants, those of Nb₂O₅, SrTa₂O₆, LaLuO₃ and a bismuth borate.", "electronic_dielectric_constant": 3.48, "static_dielectric_constant": 13.5, "mean_born_charges_e": {"Al": 2.76, "O": -2.14, "Y": 3.69, "Zr": 4.62}}, "run_times": ["r²SCAN+rVV10 relaxation, perturbation theory with a field and Allen–Feldman sums in our DFT code, 6 runs (97 to 100 atoms): 385 to 467 s each on 16 vCPUs (AMD EPYC)."]}